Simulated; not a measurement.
{"formula": "Zr2Ir2Ga", "space_group": "C2/c", "property": "Bader charges", "method": {"name": "r²SCAN, with Bader's analysis of the density", "program": "our DFT code", "known_error": "In our tests on over 100 crystals, our DFT code's and VASP's mean charges of an element differed by 0.01 e in the median, and by about 0.3 e at most, in perchlorates, where our DFT code's match a calculation with all the electrons."}, "notes": ["A Bader charge is not an oxidation state: in a salt it's usually smaller, and in an alloy it also counts how the atoms share the space.", "Our own script averages the atoms' charges, and gives any maximum of the density on a bond between two like atoms of a non-metal or metalloid to those atoms.", "Electrons between the atoms, as in an electride, count as an atom's unless the density has a maximum there.", "The values leave out spin–orbit coupling."], "values": {"mean_charges_e": {"Zr": 1.67, "Ir": -1.6, "Ga": -0.15}, "mean_basin_volumes_Å3": {"Zr": 13.8, "Ir": 22.7, "Ga": 15.6}}, "structure": {"cell": {"a": 9.549, "b": 5.549, "c": 6.982, "beta": 106.79}, "sites": [["Zr", "8f", 0.1571, 0.1299, 0.1549], ["Ir", "8f", 0.1307, 0.3857, 0.4901], ["Ga", "4e", 0, 0.7148, 0.25]], "relaxed_in": "r²SCAN", "starting_structure": "a calculated one from the Alexandria database"}, "ground_state": {"method": "r²SCAN", "program": "our DFT code", "energy_above_hull_meV_per_atom": 89, "magnetic_order": "none"}, "run_times": {"this_property": ["Our DFT code, r²SCAN single point with Bader charges (10 atoms, 567 k-points): 31 s on 16 vCPUs (Intel Xeon)."]}}